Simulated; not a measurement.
{"series": "Mn through sheets with no defect", "what_changes": "the sheet", "about": "These values are gathered from the members' own records, and the series may have further members that aren't given here. A pair of members is compared in the methods that have both. The methods disagree on it if two put it in opposite orders, each by more than any stated margin, and it's otherwise too close to tell if one is within that margin. Signs are counted likewise. A percentage is null where the mean size is within the margin. Agreement between methods doesn't show that they're right.", "quantities": [{"quantity": "the barrier for one neutral atom to pass through, from where it lands on the upper face (0 where it falls into the opening; a low one can hide a deep trap, as it leaves out the energy to get away), in eV"}, {"quantity": "the atom's binding energy in the deepest minimum that was found at the opening with the sheet's atoms in their places, from the free atom (positive where it binds), in eV", "methods_and_checks": ["Plane-wave PAW DFT in our DFT code, on a neutral, free-standing sheet. r²SCAN+rVV10 (in TaS₂ and NbS₂, rev-vdW-DF2) relaxed the minima and paths, which the learned potential PET-MAD-S 1.6 proposed, and the other functionals are single points at its structures. The barriers are unchecked, as we found no measured one for a metal's passage through a known opening. Against related measurements, mostly on supported sheets or bulk crystals, r²SCAN+rVV10 missed two of our marks. Taking a top under the free atom's energy plus 0.3 eV as passable, it gave 4 of 5 reported outcomes (3 of them inferred with DFT's help), but not the only one that was blocked, Au at bilayer silica. For K on graphene it gave a binding 46% (0.46 eV) stronger, and a height just over 7% lower, than those on graphite, against marks of 25% and 7%. It met our marks on 6 bond lengths in graphene's holes (1.2% off on average; 4 are EXAFS fits of N-doped carbon powders) and on adatoms' sites and magnetism (5 of 6 right, but not Co's site). The search can miss a lower path or minimum. A second one, with other random starts and twice the effort, moved 5 of 58 random cases' barriers by over 0.1 eV: one down by 0.4 eV (53%), and four up by 8 to 14%. Another learned potential led DFT to a barrier over 0.1 eV lower in 2 of 27 (by 4 to 5%), and to such a deeper minimum in 1 of 28 (by 7% of its binding). Cells about twice as large moved 10 barriers by 0.05 eV on average (1.5% of their mean, but 45% of the smallest), and their binding energies by up to 7%, though the cases that depend most on the k-mesh weren't among them. In 4 cases VASP, on the same structures, differed by up to 0.02 eV in the barrier (at most 8%) and up to 0.13 eV in the binding energy (29% of that one)."], "members": [{"member": "graphene", "note": "The finer k-mesh moved r²SCAN+rVV10's binding energy from 0.29 to 0.41 eV, so it probably depends on the cell's size too.", "r²SCAN+rVV10": 0.41, "HSE06+rVV10": 0.03, "rev-vdW-DF2": 0.2, "RPBE": -0.24}, {"member": "hexagonal bilayer SiO₂", "r²SCAN+rVV10": 0.13, "HSE06+rVV10": 0.14, "rev-vdW-DF2": 0.13, "RPBE": -0.06}, {"member": "monolayer 1H-MoSe₂", "r²SCAN+rVV10": 0.88, "HSE06+rVV10": 0.68, "rev-vdW-DF2": 0.62, "RPBE": 0.17}, {"member": "monolayer 1H-MoTe₂", "r²SCAN+rVV10": 2.43, "HSE06+rVV10": 1.84, "rev-vdW-DF2": 2.87, "RPBE": 2.06}, {"member": "monolayer 1H-NbS₂", "rev-vdW-DF2": 4.01, "r²SCAN+rVV10": 3.72, "RPBE": 3.39}, {"member": "monolayer 1H-TaS₂", "rev-vdW-DF2": 3.62, "r²SCAN+rVV10": 3.35, "RPBE": 2.99}, {"member": "monolayer 1H-WSe₂", "r²SCAN+rVV10": 0.51, "HSE06+rVV10": 0.27, "rev-vdW-DF2": 0.36, "RPBE": -0.09}, {"member": "monolayer 1H-WS₂", "r²SCAN+rVV10": 0.63, "HSE06+rVV10": 0.33, "rev-vdW-DF2": 0.44, "RPBE": -0.05}, {"member": "monolayer 1T-HfSe₂", "note": "On that mesh the guest leaves a band partly filled, which at this coverage costs an energy that a lone atom wouldn't pay.", "HSE06+rVV10": 1.67, "rev-vdW-DF2": 2.3, "RPBE": 1.81}, {"member": "monolayer 1T-HfS₂", "note": "The finer k-mesh moved r²SCAN+rVV10's binding energy from 2.63 to 2.32 eV, so it probably depends on the cell's size too.", "r²SCAN+rVV10": 2.32, "HSE06+rVV10": 1.83, "rev-vdW-DF2": 2.56, "RPBE": 2.03}, {"member": "monolayer 1T-PtSe₂", "note": "The finer k-mesh moved r²SCAN+rVV10's binding energy from 2.86 to 2.58 eV, so it probably depends on the cell's size too. The finer k-mesh moved r²SCAN+rVV10's barrier from 0.84 to 1.04 eV, so it probably depends on the cell's size too.", "r²SCAN+rVV10": 2.58, "rev-vdW-DF2": 2.45, "RPBE": 2.05}, {"member": "monolayer 1T-PtS₂", "r²SCAN+rVV10": 2.87, "HSE06+rVV10": 2.34, "rev-vdW-DF2": 2.7, "RPBE": 2.27}, {"member": "monolayer 1T-SnS₂", "r²SCAN+rVV10": 3.28, "HSE06+rVV10": 2.83, "rev-vdW-DF2": 3.42, "RPBE": 2.83}, {"member": "monolayer 1T-TiS₂", "r²SCAN+rVV10": 3.55, "HSE06+rVV10": 2.92, "rev-vdW-DF2": 3.48, "RPBE": 3.02}, {"member": "monolayer 1T-ZrS₂", "note": "The finer k-mesh moved r²SCAN+rVV10's binding energy from 3.10 to 2.81 eV, so it probably depends on the cell's size too.", "r²SCAN+rVV10": 2.81, "HSE06+rVV10": 2.33, "rev-vdW-DF2": 2.95, "RPBE": 2.48}, {"member": "monolayer GaS", "r²SCAN+rVV10": 1.08, "HSE06+rVV10": 0.22, "rev-vdW-DF2": 1.54, "RPBE": 1.05}, {"member": "monolayer GaSe", "r²SCAN+rVV10": 1.36, "HSE06+rVV10": 0.53, "rev-vdW-DF2": 1.82, "RPBE": 1.34}, {"member": "monolayer InSe", "note": "The top is a crossing of two electronic states, and not a smooth saddle. Other functionals would put that crossing elsewhere, so their single points there are probably too low. The finer k-mesh moved r²SCAN+rVV10's barrier from 0.48 to 0.18 eV, so it probably depends on the cell's size too. On that mesh the guest leaves a band partly filled, which at this coverage costs an energy that a lone atom wouldn't pay.", "r²SCAN+rVV10": 1.32, "HSE06+rVV10": 0.67, "rev-vdW-DF2": 1.56, "RPBE": 0.94}, {"member": "monolayer h-BN", "r²SCAN+rVV10": 0.17, "HSE06+rVV10": 0.18, "rev-vdW-DF2": 0.16, "RPBE": -0.07}]}]}